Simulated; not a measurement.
{"formula": "Y2HfRh3", "space_group": "P-3m1", "property": "orbital make-up of the electronic states", "method": {"name": "r²SCAN, with Löwdin's projections of the states", "program": "our DFT code", "known_error": "In our tests on 61 crystals, our DFT code and VASP agreed within 0.05 eV on a centre and 1 point on a share nine times in ten, but another choice of orbitals often changes a share by 10 to 60% of itself, and typically moves a centre by 0.1 eV, or by 0.3 for an early metal's d and 0.7 for a metal's p."}, "notes": ["Our DFT code projects the states on free atoms' orbitals, made orthogonal by Löwdin's method, and our own script averages over energy, so counts and shares are approximate.", "A shell's centre is the mean energy of the middle 80% of its filled states, over all its element's atoms, and its marks are the means around their 10% and 90% points. Its count includes its share of the bonds, so a formally empty shell has one too.", "Energies are from the Fermi level, and states are counted down to −12 eV, or −17 for Y 4d and Hf 5d. A shell may have gaps between its marks, so its centre is a mean and needn't be a level. Weight in a distant band can pull a mark far out, and the centre too.", "Densities of states are of both spins, and are converged to about 5%, except beside narrow peaks and in dips. Those at the Fermi level are averaged over about 0.1 eV, so beside a steep edge they take in its tail.", "The rest of the states lies in shells that aren't named, such as most elements' outer s, or in no orbital, as between the atoms. Most metals' empty p shells aren't projected on, so their neighbours' counts and shares take in part of that weight.", "The d shell of Y is wide enough to take in part of the neighbours' states, so its weight in the filled states and at the Fermi level can be too high.", "These states are calculated without spin–orbit coupling, which would split Hf 5d."], "structure": {"cell": {"a": 4.722, "c": 5.904}, "sites": [["Y", "2d", "1/3", "2/3", 0.3339], ["Hf", "1a", 0, 0, 0], ["Rh", "1b", 0, 0, 0.5], ["Rh", "2d", "1/3", "2/3", 0.8595]], "relaxed_in": "r²SCAN", "starting_structure": "a calculated one from the Alexandria database"}, "values": {"filled_shells": {"Y 4d": {"electrons_per_atom": 2.1, "centre_eV": -2.87, "lower_mark_eV": -4.3, "upper_mark_eV": -0.9}, "Hf 5d": {"electrons_per_atom": 2.7, "centre_eV": -2.84, "lower_mark_eV": -4.2, "upper_mark_eV": -0.7}, "Rh 4d": {"electrons_per_atom": 8.4, "centre_eV": -2.81, "lower_mark_eV": -4.0, "upper_mark_eV": -1.6}}, "states_at_the_fermi_level_per_eV_per_atom": 0.59, "mean_states_per_eV_per_atom_in_ranges_from_the_fermi_level": {"−1.5 to 0 eV": 0.45, "−0.3 to 0 eV": 0.53, "0 to 0.3 eV": 0.59, "0 to 1.5 eV": 0.79}, "shares_at_the_fermi_level_percent": {"Rh 4d": 48, "Y 4d": 19, "Hf 5d": 16, "the rest": 17}, "states_at_the_fermi_level_per_eV_per_atom_of_its_element": {"Y 4d": 0.33, "Hf 5d": 0.55, "Rh 4d": 0.56}}, "ground_state": {"method": "r²SCAN", "program": "our DFT code", "energy_above_hull_meV_per_atom": 39, "magnetic_order": "none"}, "notes_on_the_results": {"notes": ["Within 1.5 eV of the Fermi level the density of states, per eV and atom and averaged over about 0.1 eV, is highest (1.15) at the upper end of that range. Within 1.5 eV of the Fermi level it is lowest (0.30) at −0.60 eV."]}, "run_times": {"this_property": ["Our DFT code, r²SCAN single point with density of states (6 atoms, 486 k-points, 2,816-point k-mesh for the density of states): 12 s on 16 vCPUs (AMD EPYC)."]}}